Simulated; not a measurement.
{"formula": "LiBaF3", "space_group": "Pm-3m", "property": "vacancy", "of": {"defect": "Li vacancy", "charge": 0}, "method": {"name": "r²SCAN supercell, relaxed in a fixed cell", "program": "dft", "known_error": "In 25 pure metals the vacancy's energy was 0.3 eV from the measured one on average and up to 1.1 eV off, and five vacancies other than O's in compounds with a gap were 0.2 to 1.1 eV too low; no alloy or metallic compound was checked, and of magnetic compounds only two oxides, whose O vacancies were 0.3 and 0.9 eV too high."}, "notes": ["It is in a supercell of 80 atoms that repeats every 11.3 Å.", "In the compound the chemical potential of Li is at most its element's, and wherever it is lower, the vacancy costs less by as much.", "Only the neutral defect was calculated, though in a crystal with a gap a charged one may cost less.", "The remaining notes are on the crystal's structure and ground state.", "The gap of a halide in r²SCAN is typically 25 to 35% too narrow, by our tests."], "caution": "Some of these results are doubtful; see the notes after them.", "structure": {"cell": {"a": 3.982}, "sites": [["Li", "1a", 0, 0, 0], ["Ba", "1b", 0.5, 0.5, 0.5], ["F", "3d", 0.5, 0, 0]], "relaxed_in": "r²SCAN", "starting_structure": "a calculated one from the Materials Project"}, "values": {"formation_energy_with_its_atom_put_in_its_element_eV": 7.37, "the_same_with_no_atom_moved_eV": 7.62, "element_as": "bcc Li (space group Im-3m)", "change_of_net_moment_muB": 1.0}, "ground_state": {"method": "r²SCAN", "program": "dft", "energy_above_hull_meV_per_atom": 0, "magnetic_order": "none"}, "notes_on_the_results": {"notes": ["Relaxing moves the nearest atoms: 6 F by 0.10 Å outwards.", "The crystal's gap in r²SCAN is 7.40 eV, and the vacancy leaves 1.0 empty states about 0.1 eV above the valence band.", "Many real oxides, nitrides and halides trap a hole on one or two anions beside a cation's vacancy, and a functional without exact exchange tends to spread it. So such a vacancy's empty levels may lie much deeper in the gap, and nothing here shows that it is a shallow acceptor.", "A learned potential (PET-OMat) gave DFT its first guess, and found no other low minimum by pushing the atoms around this vacancy."]}, "run_times": {"this_property": ["The learned potential PET-OMat, relaxations of a supercell with a vacancy (79 atoms, 1 defect position): 2.3 min on 16 vCPUs (AMD EPYC).", "r²SCAN relaxation in a fixed cell, 3 runs (2×2×2 k-mesh): from 13 s (80 atoms, 4 steps) to 20 s (79 atoms, spin-polarised, 5 steps) on 16 vCPUs (AMD EPYC), summing to 50 s.", "r²SCAN single point, 4 runs (79 atoms, spin-polarised): from 15 s (2×2×2 k-mesh) to 18 s (16 k-points) on 16 vCPUs (AMD EPYC), summing to 68 s.", "r²SCAN single point (5 atoms, 256 k-points): 5 s on 4 vCPUs (AMD EPYC).", "r²SCAN single point (5 atoms, 128 k-points): 3 s on 4 vCPUs (AMD EPYC).", "Together these used 69 vCPU-minutes.", "Its runs, timed or not, include those on the perfect crystal, but not any shared ones behind its element's energy."]}}